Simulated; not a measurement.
{"formula": "CaNb2O3(PO4)2", "space_group": "C2/c", "property": "surface energy and band edges", "of": {"face": "(1 0 0)", "termination": "half a plane of CaO, with O at 1.25 Å beneath it as cut"}, "method": {"name": "r²SCAN on a slab, with HSE06 for the band edges that are marked so", "program": "dft", "known_error": "In our tests on ten faces, ionisation energies were on average 0.4 eV off in HSE06 and 0.8 in r²SCAN, and up to 1.1 and 1.7 too low (MgO), and seven faces' affinities 0.3 and 0.4 eV off on average, and up to 0.9 and 1.2; the surface energy is untested."}, "notes": ["The cut leaves half of one plane on each side, and a face that ends in a whole plane can have very different values.", "The cut breaks 10.6 Ca–O (2.34 to 2.54 Å) and 3.5 Nb–O (1.94 Å) bonds per nm², for the two new faces together.", "The slab is bare and stoichiometric. A learned potential (PET-OMat) chose its cut and starting positions, from which r²SCAN relaxed it, with its middle held. A reconstruction may have been missed.", "The remaining notes are on the crystal's structure and ground state.", "In a wide-gap oxide of Ti, V, Nb, Ta, Mo or W, the gap in r²SCAN is typically 0 to 15% below the measured edge of absorption, by our tests."], "structure": {"cell": {"a": 14.952, "b": 10.811, "c": 5.231, "beta": 93.72}, "sites": [["Ca", "4e", 0, 0.106, 0.25], ["Nb", "8f", 0.1246, 0.3804, 0.2377], ["P", "8f", 0.1476, 0.1671, 0.7452], ["O", "4e", 0, 0.3327, 0.25], ["O", "8f", 0.0842, 0.0689, 0.6342], ["O", "8f", 0.1117, 0.4751, 0.9267], ["O", "8f", 0.1191, 0.2141, 0.006], ["O", "8f", 0.1495, 0.2752, 0.5526], ["O", "8f", 0.2439, 0.1155, 0.7862]], "relaxed_in": "r²SCAN", "starting_structure": "a calculated one from the Materials Project", "slab": {"atoms": 96, "thickness_A": 22.4, "surface_cell": {"a": 5.23, "b": 10.81, "gamma": 90.0}}}, "values": {"surface_energy_J_per_m2": 0.82, "ionisation_energy_eV": 6.53, "electron_affinity_eV": 3.41, "ionisation_energy_hse06_eV": 7.35, "electron_affinity_hse06_eV": 3.2, "gap_at_face_eV": 3.11, "tensile_surface_stress_averaged_over_directions_N_per_m": -0.1, "outer_atoms_move_out_from_slab_middle_A": {"Ca": -0.51, "O": -0.15}}, "ground_state": {"method": "r²SCAN", "program": "dft", "energy_above_hull_meV_per_atom": 0, "magnetic_order": "none"}, "run_times": {"this_property": ["The learned potential PET-OMat, first guess at the structure, which DFT may not use (32 atoms): 10 s on 4 vCPUs (AMD EPYC).", "The learned potential PET-OMat, screening and relaxations of candidate slabs, 4 runs (at most 128 atoms): from 5.8 min (1 face) to 25 min (13 faces) on 16 vCPUs (AMD EPYC), summing to 47 min.", "r²SCAN relaxation in a fixed cell, 6 runs (8 k-points, cell with vacuum): from 33 s (64 atoms, 8 steps) to 1.7 min (96 atoms, 12 steps) on 16 vCPUs (AMD EPYC), summing to 5.9 min.", "r²SCAN single point, 9 runs: from 10 s (64 atoms, 3 k-points, cell with vacuum) to 56 s (96 atoms, 12 k-points, cell with vacuum) on 16 vCPUs (AMD EPYC), summing to 4.0 min.", "r²SCAN single point, 2 runs (32 atoms): 17 s (32 k-points) and 17 s (36 k-points) on 4 vCPUs (AMD EPYC).", "r²SCAN single point with band energies, 3 runs (96 atoms, bands at 22 k-points, cell with vacuum): from 82 s (8 k-points) to 1.7 min (12 k-points) on 16 vCPUs (AMD EPYC), summing to 4.7 min.", "r²SCAN single point with band energies, 2 runs (32 atoms, bands at 1 k-point): 15 s (12 k-points) and 19 s (16 k-points) on 4 vCPUs (AMD EPYC).", "HSE06 single point with band energies (32 atoms, 12 k-points, bands at 2 k-points): 26 s on 16 vCPUs (AMD EPYC).", "HSE06 single point, 2 runs (64 atoms, cell with vacuum): 55 s (3 k-points) and 1.7 min (6 k-points) on 16 vCPUs (AMD EPYC).", "Together these used 17 vCPU-hours.", "These runs were for 3 cuts of its faces together."]}}